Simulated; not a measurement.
{"material": "Pt(001) on YTaO₄(010) (M′-fergusonite structure)", "family": "metal films on oxides and halides", "design": {"metal": "Pt(001)", "substrate": "YTaO4(010)"}, "interface": "Pt(001) on YTaO₄(010) (M′-fergusonite structure)", "metal_structure": "fcc", "model": "A clean film on a clean face, at 0 K. It is strained to a common cell with at least six of its atoms to a layer, and never to a smaller one or a multiple of that, even where the two lattices match, so it usually meets the face at many different sites. The work of adhesion is the work to part them, or twice the metal's surface energy if that is less. The contact angle follows from it by the Young–Dupré equation.", "method": "r²SCAN+rVV10 with PAW at 450 eV, in the DFT code. The learned potential PET-MAD searched for the face's reconstruction and the film's placing, and DFT relaxed the lowest that it found, with the ceramic's lower half held and the film's outer layers rigid. There is no dipole correction. Each material's crystal and surface energy, and an insulator's band edges, were calculated once beforehand, and aren't among this design's timed runs.", "check_against_measurements": {"summary": "The work of adhesion was compared with published wetting, mostly read at second hand (Harding 1970, Ogino 1973, Li 1992, Gladkikh 2015, and others). Nearly all is of liquid drops, whose works were divided by 0.78, the median ratio of the liquids' measured tensions to the calculated surface energies. On 46 pairs, changes were 0.73 J/m² off, against 0.84 for predicting none, but changes of substrate alone were no better than predicting none, and Fe, Co and Ni on silica came out about 1 J/m² too low. So the least change is supported only for a change of metal. A single contact angle, fitted to all pairs, does better, at 0.60. Pairs that reacted in the laboratory were left out, though some are allowed here, such as Ti on MgO. The angle was not scored, and the height and the barrier are unchecked. Three pairs that were found later, on Y₂O₃ and BaTiO₃, were missed by 0.4 to 0.6 J/m², and leave those figures nearly as they are. Only 16 of the listed crystals were compared, so the rest are unchecked, as are films of Sb, Bi and compounds.", "properties": {"work of adhesion": {"bar": "missed, with an error in a change of 0.73 J/m² where at most 0.45 was allowed, and 73% of signs right where 80% were needed", "least_change_taken_as_resolved": "0.8 J/m²"}}, "failed": {"a work of adhesion's change between two substrates": "an error in a change of 0.68 J/m², against a bar of 0.45 and 0.60 for predicting no change"}}, "warnings": ["There is no Hubbard U, and no spin unless the metal is a magnet, so electrons that pass to the oxide's cations are poorly described."], "work_of_adhesion_J_per_m2": 0.85, "work_to_part_J_per_m2": 0.85, "work_to_part_before_sides_relax_J_per_m2": 1.18, "work_to_part_by_PET_MAD_J_per_m2": 0.39, "given_back_as_sides_relax_J_per_m2": {"film": 0.08, "ceramic": 0.24}, "contact_angle_degrees": 131, "metal_surface_energy_J_per_m2": 2.5, "ceramic_surface_energy_mean_of_both_faces_J_per_m2": 1.03, "first_layer_above_highest_ceramic_atom_angstrom": 2.04, "first_layer_to_nearest_ceramic_atom": {"Pt–O": {"least_angstrom": 2.11, "mean_angstrom": 2.6, "film_atoms": 14, "film_atoms_near_the_least": 8, "near_means_within_angstrom": 0.35}, "Pt–Y": {"least_angstrom": 2.89, "mean_angstrom": 3.48, "film_atoms": 14, "film_atoms_near_the_least": 5, "near_means_within_angstrom": 0.35}, "Pt–Ta": {"least_angstrom": 3.44, "mean_angstrom": 3.92, "film_atoms": 14, "film_atoms_near_the_least": 5, "near_means_within_angstrom": 0.35}}, "in_the_top_angstrom_of_a_cell_of_the_bare_face": "2 O and 1 Y", "area_angstrom2": 107.3, "film_principal_strains": [0.0197, -0.0244], "angle_as_laid_between_film_shortest_in_plane_bond_and_face_shortest_repeat_degrees": 32.5, "k_mesh": [3, 3, 1], "electron_barrier_with_HSE06_edges_eV": 1.8, "ceramic_HSE06_gap_on_its_mesh_eV": 5.75, "barrier_range_over_the_middle_atoms_eV": 0.21, "barrier_definition": "The bulk's HSE06 conduction edge, lined up on the electrostatic potential at the slab's middle atoms, less the slab's r²SCAN+rVV10 Fermi level. The range is the span of those atoms' line-ups. That span is between single sites of a thin, relaxed slab, and isn't the mean's error. In 173 test designs the innermost atoms alone moved the mean by at most about 0.25 eV.", "bulk_HSE06_and_r2SCAN_edges_seconds_on_16_CPUs": 59, "crystals": ["YTaO₄ is indexed in P2/c, with a = 5.103 Å, b = 5.430 Å, c = 5.291 Å, β = 96.4°, as DFT relaxed it. It started from the Crystallography Open Database's entry 1535553, which PET-MAD relaxed first."], "structure_relaxed_by_PET_MAD": {"cell_angstrom": [[1.143, -10.141, 0.0], [10.011, 5.071, 0.0], [0.0, 0.0, 29.04]], "elements": ["O", "O", "O", "O", "O", "O", "O", "O", "Y", "Y", "Y", "Y", "Ta", "Ta", "Ta", "Ta", "O", "O", "O", "O", "O", "O", "O", "O", "O", "O", "O", "O", "O", "O", "O", "O", "Ta", "Ta", "Ta", "Ta", "Y", "Y", "Y", "Y", "O", "O", "O", "O", "O", "O", "O", "O", "O", "O", "O", "O", "O", "O", "O", "O", "Y", "Y", "Y", "Y", "Ta", "Ta", "Ta", "Ta", "O", "O", "O", "O", "O", "O", "O", "O", "O", "O", "O", "O", "O", "O", "O", "O", "Ta", "Ta", "Ta", "Ta", "Y", "Y", "Y", "Y", "O", "O", "O", "O", "O", "O", "O", "O", "Pt", "Pt", "Pt", "Pt", "Pt", "Pt", "Pt", "Pt", "Pt", "Pt", "Pt", "Pt", "Pt", "Pt", "Pt", "Pt", "Pt", "Pt", "Pt", "Pt", "Pt", "Pt", "Pt", "Pt", "Pt", "Pt", "Pt", "Pt", "Pt", "Pt", "Pt", "Pt", "Pt", "Pt", "Pt", "Pt", "Pt", "Pt", "Pt", "Pt", "Pt", "Pt", "Pt", "Pt", "Pt", "Pt", "Pt", "Pt", "Pt", "Pt", "Pt", "Pt", "Pt", "Pt", "Pt", "Pt"], "positions_angstrom": [[3.285, -3.627, 5.5], [8.005, 1.443, 5.5], [3.857, -8.698, 5.5], [8.576, -3.627, 5.5], [5.223, -1.444, 5.5], [9.943, 3.627, 5.5], [5.795, -6.514, 5.5], [10.514, -1.444, 5.5], [1.894, -5.071, 6.436], [6.614, -0.0, 6.436], [1.323, -0.0, 6.436], [7.186, -5.071, 6.436], [4.254, -2.536, 6.614], [8.974, 2.535, 6.614], [4.826, -7.606, 6.614], [9.545, -2.536, 6.614], [5.646, -3.753, 7.355], [10.366, 1.318, 7.355], [5.075, 1.318, 7.355], [10.937, -3.753, 7.355], [2.862, -1.318, 7.354], [7.582, 3.753, 7.354], [3.434, -6.388, 7.354], [8.153, -1.318, 7.354], [0.199, -1.368, 8.155], [6.062, -6.439, 8.155], [0.771, -6.439, 8.155], [5.49, -1.368, 8.155], [3.018, -3.702, 8.156], [7.738, 1.368, 8.156], [3.59, -8.773, 8.156], [8.309, -3.702, 8.156], [1.609, -2.535, 8.85], [6.328, 2.535, 8.85], [2.18, -7.606, 8.85], [6.9, -2.535, 8.85], [4.54, -5.071, 9.198], [9.26, -0.0, 9.198], [3.968, -0.0, 9.198], [9.831, -5.071, 9.198], [2.271, -1.277, 10.042], [8.134, -6.348, 10.042], [2.843, -6.348, 10.042], [7.562, -1.277, 10.042], [0.946, -3.794, 10.042], [5.666, 1.277, 10.042], [1.518, -8.864, 10.042], [6.237, -3.794, 10.042], [3.589, -3.794, 11.041], [8.318, 1.255, 11.02], [3.026, 1.267, 11.009], [8.881, -3.798, 10.953], [4.903, -1.257, 11.057], [9.648, 3.79, 10.997], [5.48, -6.342, 10.996], [10.207, -1.269, 10.968], [1.888, -5.088, 11.768], [6.61, 0.012, 11.786], [1.345, -0.02, 11.774], [7.181, -5.061, 11.765], [4.252, -2.54, 12.222], [8.98, 2.54, 12.179], [4.833, -7.603, 12.182], [9.541, -2.542, 12.136], [5.721, -3.645, 12.895], [10.424, 1.37, 12.9], [5.141, 1.413, 12.889], [10.984, -3.707, 12.83], [2.804, -1.407, 12.954], [7.529, 3.678, 12.85], [3.385, -6.463, 12.894], [8.109, -1.374, 12.857], [0.145, -1.378, 13.666], [6.044, -6.348, 13.651], [0.77, -6.397, 13.604], [5.495, -1.285, 13.779], [3.1, -3.73, 13.746], [7.741, 1.323, 13.715], [3.607, -8.85, 13.679], [8.324, -3.764, 13.575], [1.603, -2.574, 14.347], [6.305, 2.558, 14.304], [2.176, -7.629, 14.258], [6.937, -2.525, 14.292], [4.555, -5.085, 14.806], [9.295, 0.001, 14.684], [3.928, -0.011, 14.861], [9.818, -5.073, 14.625], [2.199, -1.299, 15.572], [7.177, 3.714, 15.491], [3.031, -6.578, 15.537], [8.04, -1.614, 15.499], [0.931, -3.858, 15.519], [5.334, 1.603, 15.562], [1.224, -8.691, 15.46], [6.169, -3.692, 15.527], [8.569, -5.767, 17.488], [10.294, -7.904, 17.653], [12.349, -6.078, 17.53], [14.454, -4.334, 17.704], [16.419, -2.491, 17.634], [10.047, -11.858, 17.439], [12.09, -10.006, 17.514], [14.255, -8.3, 17.706], [16.209, -6.422, 17.67], [8.29, -9.729, 17.719], [10.569, -3.875, 17.44], [13.962, -12.263, 17.598], [15.912, -10.43, 17.72], [7.943, -13.741, 17.58], [6.707, -5.602, 19.588], [8.442, -7.717, 19.604], [10.55, -5.882, 19.505], [12.492, -4.007, 19.56], [14.61, -2.295, 19.646], [8.175, -11.766, 19.584], [10.191, -9.891, 19.604], [12.24, -8.065, 19.589], [14.274, -6.27, 19.61], [16.384, -4.491, 19.631], [9.91, -13.953, 19.456], [11.841, -12.005, 19.431], [13.952, -10.258, 19.613], [16.1, -8.456, 19.639], [8.584, -5.732, 21.577], [10.341, -7.906, 21.577], [12.404, -6.095, 21.577], [14.468, -4.284, 21.577], [16.531, -2.473, 21.577], [10.034, -11.89, 21.577], [12.098, -10.079, 21.577], [14.161, -8.268, 21.577], [16.224, -6.457, 21.577], [8.277, -9.716, 21.577], [10.648, -3.922, 21.577], [13.854, -12.252, 21.577], [15.918, -10.441, 21.577], [7.97, -13.7, 21.577], [6.674, -5.551, 23.54], [8.431, -7.724, 23.54], [10.494, -5.914, 23.54], [12.558, -4.103, 23.54], [14.621, -2.292, 23.54], [8.124, -11.708, 23.54], [10.187, -9.898, 23.54], [12.251, -8.087, 23.54], [14.314, -6.276, 23.54], [16.378, -4.465, 23.54], [9.88, -13.882, 23.54], [11.944, -12.071, 23.54], [14.008, -10.26, 23.54], [16.071, -8.449, 23.54]]}, "structure_relaxed_by_DFT": {"cell_angstrom": [[1.143, -10.141, 0.0], [10.011, 5.071, 0.0], [0.0, 0.0, 29.04]], "elements": ["O", "O", "O", "O", "O", "O", "O", "O", "Y", "Y", "Y", "Y", "Ta", "Ta", "Ta", "Ta", "O", "O", "O", "O", "O", "O", "O", "O", "O", "O", "O", "O", "O", "O", "O", "O", "Ta", "Ta", "Ta", "Ta", "Y", "Y", "Y", "Y", "O", "O", "O", "O", "O", "O", "O", "O", "O", "O", "O", "O", "O", "O", "O", "O", "Y", "Y", "Y", "Y", "Ta", "Ta", "Ta", "Ta", "O", "O", "O", "O", "O", "O", "O", "O", "O", "O", "O", "O", "O", "O", "O", "O", "Ta", "Ta", "Ta", "Ta", "Y", "Y", "Y", "Y", "O", "O", "O", "O", "O", "O", "O", "O", "Pt", "Pt", "Pt", "Pt", "Pt", "Pt", "Pt", "Pt", "Pt", "Pt", "Pt", "Pt", "Pt", "Pt", "Pt", "Pt", "Pt", "Pt", "Pt", "Pt", "Pt", "Pt", "Pt", "Pt", "Pt", "Pt", "Pt", "Pt", "Pt", "Pt", "Pt", "Pt", "Pt", "Pt", "Pt", "Pt", "Pt", "Pt", "Pt", "Pt", "Pt", "Pt", "Pt", "Pt", "Pt", "Pt", "Pt", "Pt", "Pt", "Pt", "Pt", "Pt", "Pt", "Pt", "Pt", "Pt"], "positions_angstrom": [[3.285, -3.627, 5.5], [8.005, 1.443, 5.5], [3.857, -8.698, 5.5], [8.576, -3.627, 5.5], [5.223, -1.444, 5.5], [9.943, 3.627, 5.5], [5.795, -6.514, 5.5], [10.514, -1.444, 5.5], [1.894, -5.071, 6.436], [6.614, -0.0, 6.436], [1.323, -0.0, 6.436], [7.186, -5.071, 6.436], [4.254, -2.536, 6.614], [8.974, 2.535, 6.614], [4.826, -7.606, 6.614], [9.545, -2.536, 6.614], [5.646, -3.753, 7.355], [10.366, 1.318, 7.355], [5.075, 1.318, 7.355], [10.937, -3.753, 7.355], [2.862, -1.318, 7.354], [7.582, 3.753, 7.354], [3.434, -6.388, 7.354], [8.153, -1.318, 7.354], [0.199, -1.368, 8.155], [6.062, -6.439, 8.155], [0.771, -6.439, 8.155], [5.49, -1.368, 8.155], [3.018, -3.702, 8.156], [7.738, 1.368, 8.156], [3.59, -8.773, 8.156], [8.309, -3.702, 8.156], [1.609, -2.535, 8.85], [6.328, 2.535, 8.85], [2.18, -7.606, 8.85], [6.9, -2.535, 8.85], [4.54, -5.071, 9.198], [9.26, -0.0, 9.198], [3.968, -0.0, 9.198], [9.831, -5.071, 9.198], [2.271, -1.277, 10.042], [8.134, -6.348, 10.042], [2.843, -6.348, 10.042], [7.562, -1.277, 10.042], [0.946, -3.794, 10.042], [5.666, 1.277, 10.042], [1.518, -8.864, 10.042], [6.237, -3.794, 10.042], [3.59, -3.794, 11.012], [8.313, 1.258, 10.986], [3.023, 1.263, 10.992], [8.883, -3.794, 10.933], [4.905, -1.254, 11.025], [9.652, 3.789, 10.973], [5.478, -6.339, 10.976], [10.212, -1.271, 10.948], [1.892, -5.092, 11.78], [6.61, 0.011, 11.793], [1.351, -0.026, 11.789], [7.185, -5.06, 11.77], [4.26, -2.541, 12.208], [8.977, 2.536, 12.166], [4.834, -7.604, 12.176], [9.548, -2.541, 12.138], [5.75, -3.63, 12.841], [10.429, 1.365, 12.85], [5.183, 1.448, 12.818], [10.993, -3.718, 12.808], [2.794, -1.42, 12.911], [7.528, 3.689, 12.818], [3.36, -6.486, 12.854], [8.108, -1.37, 12.83], [0.133, -1.389, 13.64], [6.011, -6.355, 13.636], [0.747, -6.417, 13.588], [5.486, -1.294, 13.749], [3.125, -3.735, 13.706], [7.768, 1.342, 13.682], [3.638, -8.852, 13.676], [8.347, -3.758, 13.542], [1.606, -2.589, 14.303], [6.303, 2.565, 14.275], [2.178, -7.644, 14.244], [6.944, -2.528, 14.267], [4.549, -5.087, 14.816], [9.284, 0.001, 14.676], [3.933, -0.05, 14.916], [9.818, -5.081, 14.6], [2.179, -1.335, 15.54], [7.138, 3.757, 15.453], [2.983, -6.544, 15.492], [8.061, -1.636, 15.471], [0.93, -3.88, 15.452], [5.384, 1.547, 15.488], [1.215, -8.701, 15.447], [6.215, -3.742, 15.457], [8.544, -5.742, 17.469], [10.277, -7.88, 17.634], [12.331, -6.044, 17.535], [14.442, -4.292, 17.68], [16.418, -2.459, 17.64], [10.062, -11.825, 17.432], [12.078, -9.971, 17.532], [14.264, -8.3, 17.665], [16.186, -6.394, 17.602], [8.289, -9.713, 17.686], [10.549, -3.872, 17.429], [13.94, -12.241, 17.592], [15.909, -10.431, 17.683], [7.883, -13.686, 17.579], [6.702, -5.555, 19.561], [8.416, -7.696, 19.572], [10.499, -5.876, 19.498], [12.483, -4.043, 19.535], [14.598, -2.284, 19.614], [8.152, -11.741, 19.541], [10.192, -9.895, 19.566], [12.235, -8.057, 19.547], [14.273, -6.266, 19.555], [16.377, -4.476, 19.582], [9.9, -13.91, 19.448], [11.87, -12.028, 19.441], [13.949, -10.258, 19.579], [16.083, -8.435, 19.601], [8.572, -5.729, 21.501], [10.329, -7.902, 21.501], [12.392, -6.091, 21.501], [14.456, -4.28, 21.501], [16.52, -2.469, 21.501], [10.022, -11.886, 21.501], [12.086, -10.075, 21.501], [14.149, -8.264, 21.501], [16.213, -6.453, 21.501], [8.265, -9.713, 21.501], [10.636, -3.918, 21.501], [13.842, -12.248, 21.501], [15.906, -10.437, 21.501], [7.959, -13.697, 21.501], [6.662, -5.548, 23.464], [8.419, -7.721, 23.464], [10.482, -5.91, 23.464], [12.546, -4.099, 23.464], [14.609, -2.288, 23.464], [8.112, -11.705, 23.464], [10.176, -9.894, 23.464], [12.239, -8.083, 23.464], [14.302, -6.272, 23.464], [16.366, -4.461, 23.464], [9.869, -13.878, 23.464], [11.932, -12.067, 23.464], [13.996, -10.256, 23.464], [16.059, -8.445, 23.464]]}, "run_times": ["search of a film's placings with PET-MAD (152 atoms): 256 s on 16 vCPUs (AMD EPYC).", "r²SCAN+rVV10 relaxation of a slab, 5 runs (56 to 152 atoms): 76 to 708 s each on 16 vCPUs (AMD EPYC, Intel Xeon).", "r²SCAN+rVV10 levels of a slab (152 atoms): 192 s on 16 vCPUs (AMD EPYC)."]}